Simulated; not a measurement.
{"subject": "Diffusion of one Ru adatom on Ru(0001) with Mo in a quarter of its top layer", "series": ["Adatoms on Ru(0001) with Mo in a quarter of its top layer, in which the adatom changes", "Ru adatoms on Ru(0001), with a solute in a quarter of its top layer, in which the solute changes"], "substrate": "The cell has Mo₄Ru₆₀ and one adatom, in 10.79 × 10.79 Å at 60°, and is 21.9 Å high. It was cut from the hcp crystal (a = 2.697 Å in r²SCAN+rVV10, and r²SCAN+rVV10's c/a of 1.577), with close-packed rows along x, and its lowest 32 atoms are held. The added element's arrangement is a chosen model, p(2×2), and wasn't compared with others, such as mixed, clustered or misfitted ones. The clean slab was relaxed in each semilocal method, also from one random shake, which found nothing lower by over 0.02 eV. No other reconstruction was tried, whatever the real face does.", "method": {"r²SCAN+rVV10": "Plane-wave PAW in the DFT code, with a cutoff of 450 eV (the middle of a smooth one), 3 × 3 k-points centred on Γ, Gaussian smearing of 0.15 eV extrapolated to zero, and a dipole correction. Spin is collinear, with a free moment. Each site and saddle is converged to 0.03 eV/Å on DFT's own forces, and each saddle's DFT curvature along its path is negative or nearly zero, unless a doubt says otherwise. Forces had an SCF tolerance of 1e-6 eV an atom, which is looser than the default. Each energy had the default, and the program's search for lower electronic states.", "PBEsol": "Converged in the same way at its own lattice constant (-0.2%), with a cutoff of 420 eV. Its points began at r²SCAN+rVV10's, and it had no search of its own for other sites or paths.", "RPBE": "Converged in the same way at its own lattice constant (+1.4%), with a cutoff of 420 eV. Its points began at r²SCAN+rVV10's, and it had no search of its own for other sites or paths.", "search": "The learned potential PET-MAD-S v1.6.0 and then PET-OMat-S v1.0.0, corrected to this case's 26 r²SCAN+rVV10 points, proposed the structures. From 9 unlike places it found 4 sites and traced 6 paths between sites, and 5 exchanges with one surface atom, of which DFT followed the lowest if it came within about 0.6 eV of the hops. Every energy here is DFT's, but which sites a saddle joins, and the stability of each point in other directions, rest on that corrected potential. An exchange that DFT didn't follow can still end far below the adatom's lowest site.", "left_out": "The energies have no zero-point or thermal part, and no spin–orbit coupling. The cell is neutral, and the surface has no defects but those named."}, "known_errors": ["No measurement on a strained, capped, alloyed or partly covered metal was compared. Against 87 measured barriers on flat faces, mostly of metals, r²SCAN+rVV10's median error is 26% (0.08 eV), more often too high than too low, which misses our mark of 20%. Between cases that share an adatom or a substrate and differ by over 0.1 eV, it has the right order in 169 of 186 pairs, with a mean error of 47% of the mean difference. The measurements have errors too, and those of different laboratories sometimes differ severalfold. On the 67 that all three have, the median errors are 25% in r²SCAN+rVV10, 26% in PBEsol and 19% in RPBE.", "Against 26 measured adsorption energies of metal atoms, nearly all on metals, r²SCAN+rVV10's median error is 26% (0.53 eV; always guessing the measured median gives 15%), and it binds too strongly in 21. That misses our mark of 10%.", "A harder search from other starts, begun on another potential, was made for 24 random cases of this sort. It changed none of 31 barriers by over 0.03 eV, and 2 more had a value in only one of the searches. Rearranged structures are only met by chance, and it met one over 0.1 eV below the usual search's lowest in 1 of those cases. In one its lowest site was 1.6 eV (20%) higher.", "In 15 random cases on flat metals, two more layers with a finer k-mesh and more vacuum changed barriers by a mean of 0.01 eV (2% of their mean size) and at most 0.03 eV, and adsorption energies by a mean of 0.04 eV (1% or less of their mean size) and at most 0.14 eV. In 1 case the larger cell gave no barrier. In one more the two cells' lowest sites were unlike structures, 2.8 eV apart.", "In 11 random cases on flat metals, a wider cell changed barriers by a mean of 0.01 eV (3% of their mean size) and at most 0.07 eV, and adsorption energies by a mean of 0.04 eV (1% of their mean size) and at most 0.11 eV. In one more the two cells' lowest sites were unlike structures, 1.1 eV apart."], "meanings": "An adsorption energy is from the clean slab and the free atom, and is negative where the atom binds. A barrier for hopping is the highest saddle on the lowest route that was found from the adatom's lowest site to a copy of it, less that site's energy. A structure counts as rearranged, and not as a site, if an atom of the slab has left its place, or if the adatom lies over 2 Å below where it would touch the slab from above (by covalent radii).", "energies_eV": {"barrier for hopping, in the easiest direction": {"r²SCAN+rVV10": 0.47, "PBEsol": 0.618, "RPBE": 0.61}, "adsorption energy": {"r²SCAN+rVV10": -5.422, "PBEsol": -6.433, "RPBE": -4.99}}, "agreement_between_methods": ["The barrier for hopping spans 0.148 eV among these 3 methods, or 26% of their mean size.", "The adsorption energy spans 1.443 eV among these 3 methods, or 26% of their mean size.", "They agree on the sign of each energy that more than one of them gives."], "rates_per_second": {"about": "At 25, 100, 250 and 400 °C, for crossing one copy of that saddle from the site that its barrier counts from, by transition-state theory with no tunnelling or recrossing. Every method takes r²SCAN+rVV10's prefactors, which treat the adatom alone, on a held slab, as a quantum harmonic oscillator. The prefactors haven't been checked against measurements, and an error of 0.1 eV in a barrier changes a rate 49-fold at 25 °C and 5.6-fold at 400 °C.", "hopping, in the easiest direction": {"prefactor": "4.2e12, 4.1e12, 4.1e12, 4.1e12 (from vibrations of 3.2, 3.2 and 6.8 THz at the site, and 3.2 and 5.3 THz across the saddle)", "r²SCAN+rVV10": "4.8e4, 1.9e6, 1.2e8, 1.2e9", "PBEsol": "1.5e2, 1.9e4, 4.6e6, 9.7e7", "RPBE": "2.0e2, 2.4e4, 5.5e6, 1.1e8", "fastest_over_slowest": "3.2e2, 1.0e2, 27, 13"}}, "routes_in_r²SCAN+rVV10": {"barrier for hopping, in the easiest direction": "Routes of this height span the whole plane. On the corrected potential one of them has 4 moves, of 1.6, 1.6, 1.5 and 1.5 Å, and advances by (-5.4, 0.0) Å."}, "sites_and_saddles_in_r²SCAN+rVV10": {"lowest site": {"place": "an hcp hollow (above an atom of the second layer)", "nearest_neighbours_A": "1 Mo at 2.33, 2 Ru at 2.40", "height_over_the_clean_slab's_outermost_atom_A": 1.76, "most_displaced_atom_of_the_slab": "Mo, by 0.15 Å", "adatom's_Bader_charge_e": -0.22, "adatom's_Hirshfeld_moment_muB": 0.0, "change_in_the_work_function_eV": -0.42, "atoms_around_the_adatom_A": "Ru 0.00 0.00 0.00; Mo -1.42 -0.82 -1.66; Ru 1.47 -0.82 -1.72; Ru 0.03 1.68 -1.72; Ru -2.66 1.58 -1.76; Ru 0.04 -3.10 -1.76; Ru 2.76 1.59 -1.76; Ru 0.03 0.01 -3.85"}, "saddle of the hop": {"energy_over_the_lowest_site_eV": 0.47, "place": "0.3 Å from a bridge", "nearest_neighbours_A": "2 Ru at 2.40, 1 Ru at 2.74", "height_over_the_clean_slab's_outermost_atom_A": 1.92, "most_displaced_atom_of_the_slab": "Ru, by 0.10 Å", "adatom's_Bader_charge_e": 0.0, "adatom's_Hirshfeld_moment_muB": 2.14, "cell's_moment_muB": 2.57, "change_in_the_work_function_eV": -0.45, "adatom's_rough_share_of_the_motion_along_the_path": 0.94, "atoms_around_the_adatom_A": "Ru 0.00 0.00 0.00; Ru 0.46 -1.40 -1.90; Ru -0.98 1.10 -1.90; Ru 1.74 1.00 -1.86; Mo -2.29 -1.32 -1.88; Mo 0.40 3.35 -1.91; Mo 3.10 -1.33 -1.91; Ru -0.95 -0.55 -4.01"}, "other site 1": {"energy_over_the_lowest_site_eV": 0.419, "place": "an fcc hollow (above no atom of the second layer)", "nearest_neighbours_A": "1 Mo at 2.31, 2 Ru at 2.48", "height_over_the_clean_slab's_outermost_atom_A": 1.86, "most_displaced_atom_of_the_slab": "Mo, by 0.17 Å", "adatom's_Bader_charge_e": -0.18, "adatom's_Hirshfeld_moment_muB": 1.02, "cell's_moment_muB": 0.87, "change_in_the_work_function_eV": -0.4, "atoms_around_the_adatom_A": "Ru 0.00 0.00 0.00; Mo 0.00 -1.52 -1.74; Ru -1.37 0.98 -1.81; Ru 1.38 0.98 -1.81; Ru -2.70 -1.41 -1.86; Ru 2.70 -1.41 -1.86; Ru 0.00 3.28 -1.87"}, "other site 2": {"energy_over_the_lowest_site_eV": 0.438, "place": "an fcc hollow (above no atom of the second layer)", "nearest_neighbours_A": "3 Ru at 2.48", "height_over_the_clean_slab's_outermost_atom_A": 1.94, "most_displaced_atom_of_the_slab": "Ru, by 0.06 Å", "adatom's_Bader_charge_e": 0.03, "adatom's_Hirshfeld_moment_muB": 2.22, "cell's_moment_muB": 2.38, "change_in_the_work_function_eV": -0.46, "atoms_around_the_adatom_A": "Ru 0.00 0.00 0.00; Ru -1.38 0.80 -1.90; Ru 1.39 0.80 -1.90; Ru 0.00 -1.60 -1.90; Mo 0.00 3.11 -1.93; Mo -2.69 -1.56 -1.93; Mo 2.70 -1.56 -1.93"}}, "clean_surface": {"work_function_eV": {"r²SCAN+rVV10": 5.12, "PBEsol": 5.12, "RPBE": 4.78}, "top_layer's_d_band_centre_from_the_Fermi_level_eV": {"r²SCAN+rVV10": {"Mo": -0.35, "Ru": -1.5}}}, "free_atom": {"moment_muB": {"r²SCAN+rVV10": 4.0, "PBEsol": 4.0, "RPBE": 4.0}}, "run_times": ["r²SCAN+rVV10 relaxation of a bulk metal in the DFT code (2 atoms): 12 s on 8 vCPUs (AMD EPYC).", "r²SCAN+rVV10 relaxation of a clean slab (64 atoms): 632 s on 16 vCPUs (AMD EPYC).", "search for sites and paths on the learned potential PET-MAD-S v1.6.0 (65 atoms): 313 s on 8 vCPUs (AMD EPYC).", "r²SCAN+rVV10 single points that steer the search in the DFT code, 4 runs (65 atoms): 251 to 337 s each on 16 vCPUs (AMD EPYC, Intel Xeon).", "search for sites and paths on the learned potential PET-OMat-S v1.0.0, corrected to the DFT points so far, 3 runs (65 atoms): 172 to 292 s each on 8 vCPUs (AMD EPYC).", "r²SCAN+rVV10 points that settle a minimum, and its search for lower states, in the DFT code, 3 runs (65 atoms): 499 to 1,756 s each on 16 vCPUs (AMD EPYC).", "r²SCAN+rVV10 points that settle a saddle, and its search for lower states, in the DFT code, 3 runs (65 atoms): 769 to 1,703 s each on 16 vCPUs (AMD EPYC, Intel Xeon).", "r²SCAN+rVV10 single point of a clean slab, with the search for lower states, in the DFT code (64 atoms): 718 s on 16 vCPUs (AMD EPYC).", "r²SCAN+rVV10 states of a free atom in the DFT code (1 atoms): 40 s on 8 vCPUs (AMD EPYC).", "r²SCAN+rVV10 single points for the adatom's vibrations in the DFT code, 2 runs (65 atoms): 278 to 812 s each on 16 vCPUs (AMD EPYC, Intel Xeon).", "PBEsol relaxation of a bulk metal in the DFT code (2 atoms): 8 s on 8 vCPUs (AMD EPYC).", "PBEsol relaxation of a clean slab, 2 runs (64 atoms): 23 to 190 s each on 16 vCPUs (AMD EPYC).", "PBEsol single point of a clean slab, with the search for lower states, in the DFT code (64 atoms): 197 s on 16 vCPUs (AMD EPYC).", "PBEsol states of a free atom in the DFT code (1 atoms): 14 s on 8 vCPUs (AMD EPYC).", "PBEsol points that settle a minimum, and its search for lower states, in the DFT code (65 atoms): 253 s on 16 vCPUs (AMD EPYC).", "PBEsol points that settle a saddle, and its search for lower states, in the DFT code, 2 runs (65 atoms): 374 to 605 s each on 16 vCPUs (AMD EPYC, Intel Xeon).", "RPBE relaxation of a bulk metal in the DFT code (2 atoms): 8 s on 8 vCPUs (AMD EPYC).", "RPBE relaxation of a clean slab, 2 runs (64 atoms): 21 to 209 s each on 16 vCPUs (AMD EPYC).", "RPBE single point of a clean slab, with the search for lower states, in the DFT code (64 atoms): 215 s on 16 vCPUs (AMD EPYC).", "RPBE states of a free atom in the DFT code (1 atoms): 16 s on 8 vCPUs (AMD EPYC).", "RPBE points that settle a minimum, and its search for lower states, in the DFT code (65 atoms): 421 s on 16 vCPUs (Intel Xeon).", "RPBE points that settle a saddle, and its search for lower states, in the DFT code, 2 runs (65 atoms): 345 to 592 s each on 16 vCPUs (AMD EPYC)."]}